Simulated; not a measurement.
{"formula": "CdPoI", "space_group": "C2/m", "property": "spin–orbit splittings at the band edges", "method": {"name": "r²SCAN with spin–orbit coupling", "program": "dft", "known_error": "In our tests on 11 semiconductors with no atom heavier than tellurium, r²SCAN's split-off energies were typically 5% under the measured ones (in Carrier and Wei, arXiv:cond-mat/0403409), while its gaps are usually too narrow, and its spin splittings have had only one test against measurement (Sakano et al., arXiv:1205.3005)."}, "notes": ["The bands, and so the gap, were made self-consistent with spin–orbit coupling, with no atom moved.", "The crystal has an inversion, which with time reversal keeps every level twofold, so no band's spins are split.", "Coordinates of k are in the reciprocal axes of the conventional cell.", "The remaining notes are on the crystal's structure and ground state.", "Nearly all the compounds of Po from which the hull is built are copies of like elements' compounds, so a missing competing phase is likelier than usual.", "The ground state's two gaps alone don't show whether spin–orbit coupling has inverted the bands.", "Without spin–orbit coupling, the gap in r²SCAN+rVV10 of a compound of Pb, Bi or Po can be far wider than the real one, as it is in PbTe and Bi₂Te₃.", "With spin–orbit coupling a gap in r²SCAN+rVV10 is usually too narrow, unless the bands are inverted, so it needn't be nearer the real one than the gap without."], "caution": "Some of these results are doubtful; see the notes after them.", "structure": {"cell": {"a": 12.834, "b": 4.569, "c": 7.918, "beta": 95.71}, "sites": [["Cd", "4i", 0.0673, 0, 0.2886], ["Po", "4i", 0.3905, 0, 0.9175], ["I", "4i", 0.1484, 0, 0.6374]], "relaxed_in": "r²SCAN+rVV10", "starting_structure": "a guess, made by putting other elements into another crystal's structure, with its cell estimated from like compounds, by learned potentials and a fit to DFT's volumes"}, "values": {"r²SCAN_gap_without_the_coupling_eV": 0.88, "r²SCAN_gap_with_the_coupling_eV": 0.73, "valence_top_at": "zone-boundary point k = (1, 0, −0.5)", "conduction_bottom_at": "near k = (0.54, 0, 0.14)", "valence_spin_splitting_meV": 0, "valence_spin_splitting_coefficient_α_eV_Å": 0, "conduction_spin_splitting_meV": 0, "conduction_spin_splitting_coefficient_α_eV_Å": 0}, "ground_state": {"method": "r²SCAN+rVV10", "program": "dft", "energy_above_hull_meV_per_atom": 27, "magnetic_order": "none"}, "notes_on_the_results": {"notes": ["In so narrow a gap the coupling may have inverted the bands, which this calculation doesn't check.", "Without the coupling, neither edge is a threefold level that lies clear of the other bands, so no split-off energy is given."]}, "run_times": {"this_property": ["r²SCAN single point, 2 runs (6 atoms): 6 s (45 k-points) and 44 s (192 k-points) on 4 vCPUs.", "r²SCAN single point with band energies (6 atoms, 108 k-points, bands at 170 k-points): 15 s on 16 vCPUs (AMD EPYC).", "r²SCAN single point with band energies, 3 runs (6 atoms, 108 k-points): from 31 s (bands at 10 k-points) to 34 s (bands at 25 k-points) on 4 vCPUs (Intel Xeon), summing to 98 s.", "r²SCAN+SOC single point with band energies (6 atoms, 72 k-points, with a search for the band edges over many further k-points): 5.2 min on 16 vCPUs (Intel Xeon).", "Together these used 97 vCPU-minutes."]}}